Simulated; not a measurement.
{"series": "Responses to fields and strains: Hf0.5Zr0.5O2 with 1 X on cation sites and 2 Ta on cation sites, in a cell of 32 formula units, stress-free", "what_changes": "the element X", "about": "These values are gathered from the members' own records, and the series may have further members that aren't given here. A pair of members is compared in the methods that have both. The methods disagree on it if two put it in opposite orders, each by more than any stated margin, and it's otherwise too close to tell if one is within that margin. Signs are counted likewise. A percentage is null where the mean size is within the margin. Agreement between methods doesn't show that they're right.", "quantities": [{"quantity": "the polar phase's mean static permittivity", "methods_and_checks": ["DFT, for one domain at 0 K, from structures that the learned potential PET-MAD proposed. Each functional has its own relaxations. Against measurements, the static permittivity of stress-free cells in r²SCAN+rVV10 had errors of −31 to +145% (8 values) in HfO2 and its alloys and −11 to +27% (6 values) in ZrO2 and its alloys."], "members": [{"member": "Mg", "r²SCAN+rVV10": 23.3, "r²SCAN": 24.2, "PBEsol": 24.7, "LDA": 23.1, "HSE06": 23.2}, {"member": "Ca", "r²SCAN+rVV10": 23.4, "r²SCAN": 24.2, "PBEsol": 24.7, "LDA": 23.1, "HSE06": 23.3}, {"member": "Sr", "r²SCAN+rVV10": 23.7, "r²SCAN": 24.6, "PBEsol": 25.1, "LDA": 23.4, "HSE06": 23.7}, {"member": "Ba", "r²SCAN+rVV10": 24.5, "r²SCAN": 25.5, "PBEsol": 25.9, "LDA": 24.1, "HSE06": 24.6}], "agreement": {"margin": 0.2, "all methods": {"on_each_member's_sign": {"agree": 4, "disagree": 0}, "on_each_pair's_order": {"agree": 5, "disagree": 0, "too_close_to_tell": 1}}, "r²SCAN against r²SCAN+rVV10": {"on_each_member's_sign": {"agree": 4, "disagree": 0}, "on_each_pair's_order": {"agree": 5, "disagree": 0, "too_close_to_tell": 1}, "mean_difference": 0.9, "mean_absolute_difference_as_percent_of_the_mean_size": 3.8, "mean_absolute_difference_in_changes_between_members_as_percent_of_their_mean_size": 15.4}, "PBEsol against r²SCAN+rVV10": {"on_each_member's_sign": {"agree": 4, "disagree": 0}, "on_each_pair's_order": {"agree": 5, "disagree": 0, "too_close_to_tell": 1}, "mean_difference": 1.38, "mean_absolute_difference_as_percent_of_the_mean_size": 5.8, "mean_absolute_difference_in_changes_between_members_as_percent_of_their_mean_size": 7.7}, "LDA against r²SCAN+rVV10": {"on_each_member's_sign": {"agree": 4, "disagree": 0}, "on_each_pair's_order": {"agree": 5, "disagree": 0, "too_close_to_tell": 1}, "mean_difference": -0.3, "mean_absolute_difference_as_percent_of_the_mean_size": 1.3, "mean_absolute_difference_in_changes_between_members_as_percent_of_their_mean_size": 15.4}, "HSE06 against r²SCAN+rVV10": {"on_each_member's_sign": {"agree": 4, "disagree": 0}, "on_each_pair's_order": {"agree": 5, "disagree": 0, "too_close_to_tell": 1}, "mean_difference": -0.025, "mean_absolute_difference_as_percent_of_the_mean_size": 0.3, "mean_absolute_difference_in_changes_between_members_as_percent_of_their_mean_size": 17.9}}}, {"quantity": "the polar phase's e33, in C/m²", "methods_and_checks": ["DFT, for one domain at 0 K, from structures that the learned potential PET-MAD proposed. Each functional has its own relaxations. Signs are for an axis along the polarisation, as counted from the fluorite structure. This quantity wasn't checked against measurements in HfO2 or ZrO2."], "members": [{"member": "Mg", "r²SCAN+rVV10": -1.53, "r²SCAN": -1.41, "PBEsol": -1.44, "LDA": -1.61, "HSE06": -1.39}, {"member": "Ca", "r²SCAN+rVV10": -1.47, "r²SCAN": -1.33, "PBEsol": -1.38, "LDA": -1.57, "HSE06": -1.31}, {"member": "Sr", "r²SCAN+rVV10": -1.51, "r²SCAN": -1.37, "PBEsol": -1.42, "LDA": -1.61, "HSE06": -1.35}, {"member": "Ba", "r²SCAN+rVV10": -1.59, "r²SCAN": -1.46, "PBEsol": -1.49, "LDA": -1.7, "HSE06": -1.44}], "agreement": {"margin": 0.015, "all methods": {"on_each_member's_sign": {"agree": 4, "disagree": 0}, "on_each_pair's_order": {"agree": 5, "disagree": 0, "too_close_to_tell": 1}}, "r²SCAN against r²SCAN+rVV10": {"on_each_member's_sign": {"agree": 4, "disagree": 0}, "on_each_pair's_order": {"agree": 6, "disagree": 0}, "mean_difference": 0.133, "mean_absolute_difference_as_percent_of_the_mean_size": 8.7, "mean_absolute_difference_in_changes_between_members_as_percent_of_their_mean_size": 18.4}, "PBEsol against r²SCAN+rVV10": {"on_each_member's_sign": {"agree": 4, "disagree": 0}, "on_each_pair's_order": {"agree": 6, "disagree": 0}, "mean_difference": 0.0925, "mean_absolute_difference_as_percent_of_the_mean_size": 6.1, "mean_absolute_difference_in_changes_between_members_as_percent_of_their_mean_size": 7.9}, "LDA against r²SCAN+rVV10": {"on_each_member's_sign": {"agree": 4, "disagree": 0}, "on_each_pair's_order": {"agree": 5, "disagree": 0, "too_close_to_tell": 1}, "mean_difference": -0.0975, "mean_absolute_difference_as_percent_of_the_mean_size": 6.4, "mean_absolute_difference_in_changes_between_members_as_percent_of_their_mean_size": 23.7}, "HSE06 against r²SCAN+rVV10": {"on_each_member's_sign": {"agree": 4, "disagree": 0}, "on_each_pair's_order": {"agree": 6, "disagree": 0}, "mean_difference": 0.153, "mean_absolute_difference_as_percent_of_the_mean_size": 10.0, "mean_absolute_difference_in_changes_between_members_as_percent_of_their_mean_size": 18.4}}}, {"quantity": "the polar phase's d33 with its plane clamped, in pm/V", "methods_and_checks": ["DFT, for one domain at 0 K, from structures that the learned potential PET-MAD proposed. Each functional has its own relaxations. Signs are for an axis along the polarisation, as counted from the fluorite structure. This quantity wasn't checked against measurements in HfO2 or ZrO2."], "members": [{"member": "Mg", "r²SCAN+rVV10": -3.97, "r²SCAN": -3.62, "PBEsol": -3.89, "LDA": -4.21, "HSE06": -3.48}, {"member": "Ca", "r²SCAN+rVV10": -3.88, "r²SCAN": -3.47, "PBEsol": -3.78, "LDA": -4.15, "HSE06": -3.33}, {"member": "Sr", "r²SCAN+rVV10": -4.08, "r²SCAN": -3.65, "PBEsol": -3.95, "LDA": -4.37, "HSE06": -3.49}, {"member": "Ba", "r²SCAN+rVV10": -4.48, "r²SCAN": -4.06, "PBEsol": -4.36, "LDA": -4.84, "HSE06": -3.88}], "agreement": {"margin": 0.05, "all methods": {"on_each_member's_sign": {"agree": 4, "disagree": 0}, "on_each_pair's_order": {"agree": 5, "disagree": 0, "too_close_to_tell": 1}}, "r²SCAN against r²SCAN+rVV10": {"on_each_member's_sign": {"agree": 4, "disagree": 0}, "on_each_pair's_order": {"agree": 5, "disagree": 0, "too_close_to_tell": 1}, "mean_difference": 0.403, "mean_absolute_difference_as_percent_of_the_mean_size": 9.8, "mean_absolute_difference_in_changes_between_members_as_percent_of_their_mean_size": 13.1}, "PBEsol against r²SCAN+rVV10": {"on_each_member's_sign": {"agree": 4, "disagree": 0}, "on_each_pair's_order": {"agree": 6, "disagree": 0}, "mean_difference": 0.108, "mean_absolute_difference_as_percent_of_the_mean_size": 2.6, "mean_absolute_difference_in_changes_between_members_as_percent_of_their_mean_size": 8.9}, "LDA against r²SCAN+rVV10": {"on_each_member's_sign": {"agree": 4, "disagree": 0}, "on_each_pair's_order": {"agree": 6, "disagree": 0}, "mean_difference": -0.29, "mean_absolute_difference_as_percent_of_the_mean_size": 7.1, "mean_absolute_difference_in_changes_between_members_as_percent_of_their_mean_size": 19.9}, "HSE06 against r²SCAN+rVV10": {"on_each_member's_sign": {"agree": 4, "disagree": 0}, "on_each_pair's_order": {"agree": 5, "disagree": 0, "too_close_to_tell": 1}, "mean_difference": 0.558, "mean_absolute_difference_as_percent_of_the_mean_size": 13.6, "mean_absolute_difference_in_changes_between_members_as_percent_of_their_mean_size": 19.4}}}, {"quantity": "the tetragonal phase's mean static permittivity", "methods_and_checks": ["DFT, for one domain at 0 K, from structures that the learned potential PET-MAD proposed. Each functional has its own relaxations. Against measurements, the static permittivity of stress-free cells in r²SCAN+rVV10 had errors of −31 to +145% (8 values) in HfO2 and its alloys and −11 to +27% (6 values) in ZrO2 and its alloys."], "members": [{"member": "Mg", "note": "In r²SCAN+rVV10, PBEsol and HSE06 the tetragonal cell has distorted with the cell's own period, and only 55 to 66% of the Hf and Zr that could have eight bonds keep them. That can halve its permittivity. The other methods are in a less distorted form. The tetragonal phase's atoms moved further after its cell was relaxed, which leaves a stress of 0.9 GPa in r²SCAN+rVV10.", "r²SCAN+rVV10": 45.6, "r²SCAN": 73.9, "PBEsol": 40.0, "LDA": 56.4, "HSE06": 39.3}, {"member": "Ca", "note": "In every method the tetragonal cell has distorted with the cell's own period, and only 38 to 45% of the Hf and Zr that could have eight bonds keep them. That can halve its permittivity.", "r²SCAN+rVV10": 30.8, "r²SCAN": 32.3, "PBEsol": 34.1, "LDA": 39.5, "HSE06": 31.7}, {"member": "Sr", "note": "In every method the tetragonal cell has distorted with the cell's own period, and only 38 to 41% of the Hf and Zr that could have eight bonds keep them. That can halve its permittivity.", "r²SCAN+rVV10": 30.9, "r²SCAN": 32.6, "PBEsol": 33.8, "LDA": 36.2, "HSE06": 31.5}, {"member": "Ba", "note": "In every method the tetragonal cell has distorted with the cell's own period, and only 38 to 52% of the Hf and Zr that could have eight bonds keep them. That can halve its permittivity.", "r²SCAN+rVV10": 37.7, "r²SCAN": 40.7, "PBEsol": 39.6, "LDA": 38.0, "HSE06": 42.2}], "agreement": {"margin": 0.4, "all methods": {"on_each_member's_sign": {"agree": 4, "disagree": 0}, "on_each_pair's_order": {"agree": 3, "disagree": 2, "too_close_to_tell": 1}}, "r²SCAN against r²SCAN+rVV10": {"on_each_member's_sign": {"agree": 4, "disagree": 0}, "on_each_pair's_order": {"agree": 5, "disagree": 0, "too_close_to_tell": 1}, "mean_difference": 8.62, "mean_absolute_difference_as_percent_of_the_mean_size": 23.8, "mean_absolute_difference_in_changes_between_members_as_percent_of_their_mean_size": 159.6}, "PBEsol against r²SCAN+rVV10": {"on_each_member's_sign": {"agree": 4, "disagree": 0}, "on_each_pair's_order": {"agree": 4, "disagree": 0, "too_close_to_tell": 2}, "mean_difference": 0.625, "mean_absolute_difference_as_percent_of_the_mean_size": 9.4, "mean_absolute_difference_in_changes_between_members_as_percent_of_their_mean_size": 54.1}, "LDA against r²SCAN+rVV10": {"on_each_member's_sign": {"agree": 4, "disagree": 0}, "on_each_pair's_order": {"agree": 4, "disagree": 1, "too_close_to_tell": 1}, "mean_difference": 6.27, "mean_absolute_difference_as_percent_of_the_mean_size": 17.3, "mean_absolute_difference_in_changes_between_members_as_percent_of_their_mean_size": 68.2}, "HSE06 against r²SCAN+rVV10": {"on_each_member's_sign": {"agree": 4, "disagree": 0}, "on_each_pair's_order": {"agree": 4, "disagree": 1, "too_close_to_tell": 1}, "mean_difference": -0.075, "mean_absolute_difference_as_percent_of_the_mean_size": 8.5, "mean_absolute_difference_in_changes_between_members_as_percent_of_their_mean_size": 63.9}}}, {"quantity": "the monoclinic phase's mean static permittivity", "methods_and_checks": ["DFT, for one domain at 0 K, from structures that the learned potential PET-MAD proposed. Each functional has its own relaxations. Against measurements, the static permittivity of stress-free cells in r²SCAN+rVV10 had errors of −31 to +145% (8 values) in HfO2 and its alloys and −11 to +27% (6 values) in ZrO2 and its alloys."], "members": [{"member": "Mg", "r²SCAN+rVV10": 19.0, "r²SCAN": 19.3, "PBEsol": 19.9, "LDA": 18.9, "HSE06": 18.6}, {"member": "Ca", "r²SCAN+rVV10": 19.0, "r²SCAN": 19.4, "PBEsol": 19.9, "LDA": 18.9, "HSE06": 18.6}, {"member": "Sr", "r²SCAN+rVV10": 19.2, "r²SCAN": 19.7, "PBEsol": 20.2, "LDA": 19.1, "HSE06": 18.9}, {"member": "Ba", "r²SCAN+rVV10": 19.8, "r²SCAN": 20.4, "PBEsol": 20.7, "LDA": 19.5, "HSE06": 20.0}], "agreement": {"margin": 0.2, "all methods": {"on_each_member's_sign": {"agree": 4, "disagree": 0}, "on_each_pair's_order": {"agree": 3, "disagree": 0, "too_close_to_tell": 3}}, "r²SCAN against r²SCAN+rVV10": {"on_each_member's_sign": {"agree": 4, "disagree": 0}, "on_each_pair's_order": {"agree": 3, "disagree": 0, "too_close_to_tell": 3}, "mean_difference": 0.45, "mean_absolute_difference_as_percent_of_the_mean_size": 2.3, "mean_absolute_difference_in_changes_between_members_as_percent_of_their_mean_size": 38.5}, "PBEsol against r²SCAN+rVV10": {"on_each_member's_sign": {"agree": 4, "disagree": 0}, "on_each_pair's_order": {"agree": 3, "disagree": 0, "too_close_to_tell": 3}, "mean_difference": 0.925, "mean_absolute_difference_as_percent_of_the_mean_size": 4.8, "mean_absolute_difference_in_changes_between_members_as_percent_of_their_mean_size": 11.5}, "LDA against r²SCAN+rVV10": {"on_each_member's_sign": {"agree": 4, "disagree": 0}, "on_each_pair's_order": {"agree": 3, "disagree": 0, "too_close_to_tell": 3}, "mean_difference": -0.15, "mean_absolute_difference_as_percent_of_the_mean_size": 0.8, "mean_absolute_difference_in_changes_between_members_as_percent_of_their_mean_size": 23.1}, "HSE06 against r²SCAN+rVV10": {"on_each_member's_sign": {"agree": 4, "disagree": 0}, "on_each_pair's_order": {"agree": 3, "disagree": 0, "too_close_to_tell": 3}, "mean_difference": -0.225, "mean_absolute_difference_as_percent_of_the_mean_size": 1.7, "mean_absolute_difference_in_changes_between_members_as_percent_of_their_mean_size": 73.1}}}]}